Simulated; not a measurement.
{"formula": "Sr2HgO2Br2", "space_group": "C2/m", "property": "Bader charges", "method": {"name": "r²SCAN, with Bader's analysis of the density", "program": "our DFT code", "known_error": "In our tests on over 100 crystals, our DFT code's and VASP's mean charges of an element differed by 0.01 e in the median, and by about 0.3 e at most, in perchlorates, where our DFT code's match a calculation with all the electrons."}, "notes": ["A Bader charge is not an oxidation state: in a salt it's usually smaller, and in an alloy it also counts how the atoms share the space.", "Our own script averages the atoms' charges, and gives any maximum of the density on a bond between two like atoms of a non-metal or metalloid to those atoms.", "The values leave out spin–orbit coupling.", "The remaining notes are on the crystal's structure and ground state.", "The gap in r²SCAN is typically 20 to 30% too narrow, by our tests."], "structure": {"cell": {"a": 11.963, "b": 4.047, "c": 8.116, "beta": 122.84}, "sites": [["Sr", "4i", 0.1918, 0, 0.7652], ["Hg", "2a", 0, 0, 0], ["O", "4i", 0.1872, 0, 0.0669], ["Br", "4i", 0.4196, 0, 0.6265]], "relaxed_in": "r²SCAN", "starting_structure": "a calculated one from the Alexandria database"}, "values": {"mean_charges_e": {"Sr": 1.61, "Hg": 0.84, "O": -1.24, "Br": -0.79}, "mean_basin_volumes_Å3": {"Sr": 18.7, "Hg": 23.4, "O": 15.7, "Br": 36.4}}, "ground_state": {"method": "r²SCAN", "program": "our DFT code", "energy_above_hull_meV_per_atom": 0, "magnetic_order": "none"}, "run_times": {"this_property": ["Our DFT code, r²SCAN single point with Bader charges (7 atoms, 240 k-points): 20 s on 4 vCPUs (Intel Xeon)."]}}